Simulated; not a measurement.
{"material": "La₂Ni₃ on In₂AsP(001)", "family": "metallic compounds on III–V and II–VI semiconductors", "design": {"semiconductor": "In2AsP", "face": "(001)", "contact": "La2Ni3"}, "name": "La₂Ni₃ on In₂AsP(001)", "semiconductor": "In2AsP", "semiconductor_face": "(001)", "contact": "La2Ni3", "contact_structure": "relaxed from COD 1540869", "contact_space_group": "Cmce", "spin": "none, so any magnetic order is left out", "terminating_element": null, "segregated_element": null, "method": "Periodic cells of alternating semiconductor and contact, each with two interfaces and its own orientation of the contact, which takes the strain. The learned potential PET-MAD chose each cell's endings and arrangement. Our DFT code then relaxed all but the semiconductor's middle in r²SCAN (PAW, 480 eV). A barrier joins r²SCAN's Fermi level to the bulk's HSE06 band edges through the electrostatic potential in that middle, with spin–orbit coupling in the valence edge. It and the interface energy are means of the cell's two interfaces. The interface energy is against the bulk semiconductor and the strained contact, whose strain energy is the learned potential's, at the chemical potentials given, which are in the middle of any range that is left free, and against the pure element for any added atoms. That with no reservoir has each cell at the potentials that favour it least, of those that the two crystals allow with the difference between the two mixed elements held as given. A relaxation has settled once its forces are under 0.12 eV/Å and the next step promises under 0.03 eV, or once they are under 0.35 eV/Å and two steps have gained under 0.03 eV.", "check_against_measurements": {"summary": "This method failed its comparison with measurements on such contacts. Against 47 published barriers of cleanly laid contacts on III–V crystals, nearly all pure metals and two on an antimony-covered face, it was 0.30 eV off (root mean square), and 0.19 eV too low on average. The difference between two contacts on one crystal was 0.22 eV off, which is worse than the 0.17 eV of predicting none, though the difference between two semiconductors under one metal did beat that. These compounds, the ordered alloys and interface energies are unchecked. So these values are this method's, and aren't known to be a real contact's.", "properties": {}}, "notes": ["arsenic's chemical potential is against its layers as r²SCAN relaxed them, which lie much further apart than in grey arsenic", "every interface is clean and at 0 K; the search lets the outer 3 to 4 Å of each crystal mix, which for a reactive metal can take up most or all of the contact, as that may be only 11 Å thick", "the search is short and can miss the lowest arrangement, and the barriers have no image lowering or band bending", "the k-mesh is shifted to leave out the zone's centre, so states at a band's very edge aren't sampled; a negative barrier means that the Fermi level lies in the band, and its size is rough", "VASP supplied the band edges' small steps from the k-mesh to the true extrema, and the spin–orbit shift", "the two mixed elements' chemical potentials differ as the energies of formation of InAs and InP do, or as nearly as the contact allows", "In₂AsP is an ordered crystal, which stands for the alloy with equal parts"], "caution": "Some of these results are doubtful; see the notes after them.", "electron_barrier_eV": -0.29, "hole_barrier_eV": 1.04, "hse06_band_gap_eV": 0.75, "interface_energy_J_per_m2": -2.22, "interface_energy_with_no_reservoir_J_per_m2": -1.81, "values_are": "means over the cells", "cells_without_a_result": 0, "barrier_standard_error_eV": 0.14, "barrier_standard_error_is": "from the 0.14 eV by which such a contact's cells usually scatter", "chemical_potentials_against_the_elements_eV": {"In": -0.37, "As": -0.39, "P": -0.37, "La": -0.34, "Ni": -0.23}, "cells": [{"contact_face": "(001)", "contact_strains_percent": [-1.5, -4.3], "area_angstrom2": 90.2, "formula": "As27In45La37Ni48P26", "electron_barrier_eV": -0.29, "hole_barrier_eV": 1.04, "interface_energy_J_per_m2": -2.22, "rough_electron_barriers_at_the_semiconductors_upper_and_lower_faces_from_the_field_in_its_middle_eV": [-0.17, -0.4], "k_mesh": [4, 4, 1], "largest_force_eV_per_angstrom": 0.066, "relaxation_settled": true, "thickest_mixed_layer_angstrom": 5.5, "contact_atoms": 85, "contact_atoms_over_3.6_angstrom_from_the_semiconductors": 41, "structure_from_the_learned_potential": {"lattice_angstrom": [[-8.495, 4.248, 0.0], [-4.247, -8.496, 0.0], [3.578, 0.5, 47.259]], "species": ["Ni", "Ni", "Ni", "Ni", "La", "La", "P", "La", "P", "Ni", "P", "La", "Ni", "Ni", "Ni", "P", "Ni", "P", "Ni", "Ni", "P", "Ni", "As", "La", "In", "La", "In", "La", "In", "In", "In", "La", "As", "As", "As", "As", "As", "In", "In", "In", "In", "In", "P", "P", "P", "P", "P", "In", "In", "In", "In", "In", "As", "As", "As", "As", "As", "In", "In", "In", "In", "In", "P", "P", "P", "P", "P", "In", "In", "In", "In", "In", "As", "As", "As", "As", "As", "In", "In", "In", "In", "In", "P", "P", "P", "P", "P", "In", "In", "In", "In", "In", "As", "As", "As", "As", "As", "In", "In", "In", "In", "In", "P", "P", "P", "P", "P", "In", "In", "In", "La", "La", "In", "La", "Ni", "As", "As", "In", "La", "As", "Ni", "La", "La", "La", "Ni", "As", "As", "As", "La", "La", "Ni", "Ni", "Ni", "Ni", "Ni", "Ni", "Ni", "Ni", "Ni", "La", "La", "La", "La", "Ni", "Ni", "Ni", "Ni", "La", "La", "La", "La", "Ni", "Ni", "Ni", "Ni", "Ni", "Ni", "Ni", "Ni", "La", "La", "La", "La", "Ni", "Ni", "Ni", "Ni", "La", "La", "La", "La", "Ni", "Ni", "Ni", "Ni", "Ni", "Ni", "Ni", "Ni", "La", "La", "La", "La"], "cartesian_positions_angstrom": [[-6.768, 0.746, -18.812], [-3.527, -3.335, -18.674], [-8.755, -3.499, -18.922], [-5.935, -7.145, -18.484], [-1.626, -1.085, -17.274], [-6.981, -1.37, -16.227], [-7.729, 1.521, -17.099], [-9.04, -6.38, -16.783], [-2.66, -3.785, -16.758], [-6.569, -6.073, -16.284], [-9.526, -3.288, -16.932], [-4.008, -6.254, -16.334], [-9.218, 0.385, -15.847], [-4.517, -2.78, -16.296], [-2.3, 0.287, -15.114], [-4.239, -0.614, -15.641], [-10.976, -4.225, -15.556], [-6.035, -4.141, -15.314], [-8.213, -3.999, -15.177], [-7.638, 2.121, -14.9], [-0.261, -0.251, -14.361], [-5.534, 0.509, -14.186], [-7.893, 0.128, -13.769], [-2.545, -2.606, -14.022], [-9.75, -1.938, -14.543], [-6.601, -6.433, -13.11], [-9.699, -5.436, -13.566], [-8.331, -2.107, -11.68], [-4.539, -0.635, -12.06], [-3.388, -6.704, -12.643], [-4.468, -3.914, -11.816], [-8.244, 2.282, -11.653], [-2.127, -0.087, -10.741], [-10.52, -4.094, -10.815], [-10.46, 0.095, -10.674], [-6.672, -4.34, -10.487], [-6.515, -0.013, -10.385], [-6.309, 2.208, -8.909], [-10.658, -2.039, -8.974], [-6.381, -6.512, -8.99], [-6.344, -2.17, -8.853], [-2.16, -2.112, -8.964], [-8.495, -6.372, -7.501], [-8.495, -2.124, -7.501], [-4.247, -6.372, -7.501], [-4.247, -2.124, -7.501], [-8.495, 2.124, -7.501], [-8.495, -4.248, -6.048], [-8.495, 0.0, -6.048], [-4.247, -4.248, -6.048], [-4.247, 0.0, -6.048], [0.0, 0.0, -6.048], [-10.618, -4.248, -4.501], [-10.618, 0.0, -4.501], [-6.371, -4.248, -4.501], [-6.371, 0.0, -4.501], [-2.124, 0.0, -4.501], [-6.371, 2.124, -2.952], [-10.618, -2.124, -2.952], [-6.371, -6.372, -2.952], [-6.371, -2.124, -2.952], [-2.124, -2.124, -2.952], [-8.495, -6.372, -1.5], [-8.495, -2.124, -1.5], [-4.247, -6.372, -1.5], [-4.247, -2.124, -1.5], [-8.495, 2.124, -1.5], [-8.495, -4.248, -0.047], [-8.495, 0.0, -0.047], [-4.247, -4.248, -0.047], [-4.247, 0.0, -0.047], [0.0, 0.0, -0.047], [-10.618, -4.248, 1.5], [-10.618, 0.0, 1.5], [-6.371, -4.248, 1.5], [-6.371, 0.0, 1.5], [-2.124, 0.0, 1.5], [-6.371, 2.124, 3.048], [-10.618, -2.124, 3.048], [-6.371, -6.372, 3.048], [-6.371, -2.124, 3.048], [-2.124, -2.124, 3.048], [-8.495, -6.372, 4.501], [-8.495, -2.124, 4.501], [-4.247, -6.372, 4.501], [-4.247, -2.124, 4.501], [-8.495, 2.124, 4.501], [-8.495, -4.248, 5.954], [-8.495, 0.0, 5.954], [-4.247, -4.248, 5.954], [-4.247, 0.0, 5.954], [0.0, 0.0, 5.954], [-10.618, -4.248, 7.501], [-10.618, 0.0, 7.501], [-6.371, -4.248, 7.501], [-6.371, 0.0, 7.501], [-2.124, 0.0, 7.501], [-6.298, 2.115, 9.026], [-10.561, -2.12, 9.059], [-6.454, -6.359, 9.072], [-6.429, -2.126, 9.004], [-2.114, -2.119, 9.008], [-8.438, 2.254, 10.571], [-8.481, -2.44, 10.595], [-4.277, -2.109, 10.483], [-8.536, -6.336, 10.707], [-4.113, -6.009, 10.707], [-1.08, 0.487, 11.651], [-8.241, -0.23, 11.959], [-4.7, -0.057, 12.13], [-10.422, -4.676, 12.186], [-6.122, -3.632, 12.225], [-10.994, -1.319, 12.904], [-2.164, -2.291, 12.535], [-6.484, -1.247, 13.575], [-3.876, -3.877, 14.532], [-8.546, 3.256, 14.332], [-8.646, -2.293, 14.318], [-6.724, -7.509, 14.692], [-8.565, -5.05, 14.626], [-4.251, -1.442, 14.432], [-6.942, 0.727, 15.187], [-11.175, -3.467, 16.165], [-6.111, -3.252, 16.327], [-3.302, -4.81, 16.78], [-9.291, -0.93, 16.749], [-4.48, -0.537, 16.605], [-5.271, -6.257, 17.047], [-1.995, -2.363, 16.481], [-8.752, -6.062, 17.542], [-3.606, -6.42, 18.737], [-9.599, -1.922, 18.807], [-8.542, 0.434, 18.534], [-4.279, -2.168, 18.49], [-7.226, 2.342, 18.128], [-5.156, -4.364, 18.624], [-3.306, 0.017, 18.671], [-10.57, -4.073, 18.89], [-6.494, -6.374, 18.992], [-6.159, -0.332, 19.285], [-4.917, -8.876, 19.192], [-7.851, -3.879, 20.022], [-2.607, -4.044, 19.832], [-8.794, 1.574, 20.703], [-8.13, -6.95, 20.604], [-10.917, -2.606, 20.821], [-5.432, -2.873, 20.605], [-3.277, -1.001, 21.438], [-10.714, -5.525, 21.129], [-5.332, -5.922, 21.296], [-8.526, -1.08, 21.658], [-1.539, -3.267, 22.746], [-4.985, 0.851, 22.667], [-3.634, -7.54, 22.822], [-6.898, -3.506, 22.561], [-0.544, -1.072, 22.59], [-8.084, -5.594, 22.65], [-2.567, -5.441, 22.829], [-5.87, -1.325, 22.458], [-7.385, 1.252, 23.858], [-6.373, -7.544, 24.115], [-9.658, -3.535, 24.051], [-4.371, -3.58, 23.598], [-9.562, -0.674, 24.65], [-4.514, -0.675, 24.474], [-12.14, -4.632, 24.859], [-6.898, -4.824, 24.612], [-1.683, -2.312, 25.44], [-9.143, -6.48, 25.781], [-3.541, -6.044, 25.885], [-6.808, -1.92, 25.294], [-8.298, 0.172, 26.594], [-3.278, -0.088, 26.538], [-10.688, -3.954, 26.904], [-5.405, -4.244, 26.383], [-7.43, 2.421, 26.72], [-6.487, -6.301, 26.556], [-9.448, -1.851, 26.879], [-4.175, -2.208, 26.376], [-5.889, -0.204, 28.403], [-5.059, -8.642, 28.104], [-7.802, -4.058, 28.082], [-2.55, -3.824, 28.68]]}, "structure_relaxed_in_r2scan": {"lattice_angstrom": [[-8.495, 4.248, 0.0], [-4.247, -8.496, 0.0], [3.668, 0.462, 47.45]], "species": ["Ni", "Ni", "Ni", "Ni", "La", "La", "P", "La", "P", "Ni", "P", "La", "Ni", "Ni", "Ni", "P", "Ni", "P", "Ni", "Ni", "P", "Ni", "As", "La", "In", "La", "In", "La", "In", "In", "In", "La", "As", "As", "As", "As", "As", "In", "In", "In", "In", "In", "P", "P", "P", "P", "P", "In", "In", "In", "In", "In", "As", "As", "As", "As", "As", "In", "In", "In", "In", "In", "P", "P", "P", "P", "P", "In", "In", "In", "In", "In", "As", "As", "As", "As", "As", "In", "In", "In", "In", "In", "P", "P", "P", "P", "P", "In", "In", "In", "In", "In", "As", "As", "As", "As", "As", "In", "In", "In", "In", "In", "P", "P", "P", "P", "P", "In", "In", "In", "La", "La", "In", "La", "Ni", "As", "As", "In", "La", "As", "Ni", "La", "La", "La", "Ni", "As", "As", "As", "La", "La", "Ni", "Ni", "Ni", "Ni", "Ni", "Ni", "Ni", "Ni", "Ni", "La", "La", "La", "La", "Ni", "Ni", "Ni", "Ni", "La", "La", "La", "La", "Ni", "Ni", "Ni", "Ni", "Ni", "Ni", "Ni", "Ni", "La", "La", "La", "La", "Ni", "Ni", "Ni", "Ni", "La", "La", "La", "La", "Ni", "Ni", "Ni", "Ni", "Ni", "Ni", "Ni", "Ni", "La", "La", "La", "La"], "cartesian_positions_angstrom": [[-6.711, 0.752, -18.926], [-3.624, -3.208, -18.799], [-8.812, -3.436, -18.94], [-5.916, -7.193, -18.581], [-1.518, -0.956, -17.285], [-7.024, -1.403, -16.32], [-7.748, 1.485, -17.224], [-9.07, -6.354, -16.887], [-2.677, -3.643, -16.924], [-6.597, -6.14, -16.385], [-9.611, -3.272, -16.97], [-3.979, -6.113, -16.47], [-9.263, 0.386, -15.922], [-4.593, -2.841, -16.298], [-2.354, 0.232, -15.032], [-4.274, -0.609, -15.791], [-10.981, -4.152, -15.471], [-6.124, -4.187, -15.403], [-8.292, -4.034, -15.25], [-7.694, 2.148, -15.033], [-0.259, -0.191, -14.394], [-5.502, 0.4, -14.216], [-7.879, 0.148, -13.86], [-2.654, -2.588, -14.122], [-9.806, -1.869, -14.594], [-6.556, -6.345, -13.168], [-9.694, -5.571, -13.66], [-8.26, -2.056, -11.753], [-4.526, -0.562, -12.04], [-3.339, -6.781, -12.645], [-4.391, -3.931, -11.816], [-8.269, 2.312, -11.759], [-2.115, -0.067, -10.715], [-10.454, -4.146, -10.782], [-10.408, 0.087, -10.64], [-6.639, -4.328, -10.508], [-6.533, -0.011, -10.378], [-6.315, 2.209, -8.923], [-10.652, -2.079, -8.994], [-6.376, -6.495, -9.002], [-6.35, -2.184, -8.866], [-2.15, -2.103, -8.967], [-8.495, -6.372, -7.501], [-8.495, -2.124, -7.501], [-4.247, -6.372, -7.501], [-4.247, -2.124, -7.501], [-8.495, 2.124, -7.501], [-8.495, -4.248, -6.048], [-8.495, 0.0, -6.048], [-4.247, -4.248, -6.048], [-4.247, 0.0, -6.048], [0.0, 0.0, -6.048], [-10.618, -4.248, -4.501], [-10.618, 0.0, -4.501], [-6.371, -4.248, -4.501], [-6.371, 0.0, -4.501], [-2.124, 0.0, -4.501], [-6.371, 2.124, -2.952], [-10.618, -2.124, -2.952], [-6.371, -6.372, -2.952], [-6.371, -2.124, -2.952], [-2.124, -2.124, -2.952], [-8.495, -6.372, -1.5], [-8.495, -2.124, -1.5], [-4.247, -6.372, -1.5], [-4.247, -2.124, -1.5], [-8.495, 2.124, -1.5], [-8.495, -4.248, -0.047], [-8.495, 0.0, -0.047], [-4.247, -4.248, -0.047], [-4.247, 0.0, -0.047], [0.0, 0.0, -0.047], [-10.618, -4.248, 1.5], [-10.618, 0.0, 1.5], [-6.371, -4.248, 1.5], [-6.371, 0.0, 1.5], [-2.124, 0.0, 1.5], [-6.371, 2.124, 3.048], [-10.618, -2.124, 3.048], [-6.371, -6.372, 3.048], [-6.371, -2.124, 3.048], [-2.124, -2.124, 3.048], [-8.495, -6.372, 4.501], [-8.495, -2.124, 4.501], [-4.247, -6.372, 4.501], [-4.247, -2.124, 4.501], [-8.495, 2.124, 4.501], [-8.495, -4.248, 5.954], [-8.495, 0.0, 5.954], [-4.247, -4.248, 5.954], [-4.247, 0.0, 5.954], [0.0, 0.0, 5.954], [-10.618, -4.248, 7.501], [-10.618, 0.0, 7.501], [-6.371, -4.248, 7.501], [-6.371, 0.0, 7.501], [-2.124, 0.0, 7.501], [-6.4, 2.113, 9.027], [-10.484, -2.105, 9.107], [-6.598, -6.379, 9.13], [-6.371, -2.12, 9.01], [-2.137, -2.114, 8.994], [-8.507, 2.309, 10.535], [-8.376, -2.38, 10.617], [-4.25, -2.088, 10.495], [-8.77, -6.253, 10.728], [-3.628, -6.079, 11.107], [-1.272, 0.752, 11.353], [-8.102, -0.117, 11.918], [-4.698, 0.033, 12.096], [-10.619, -4.457, 12.145], [-6.046, -3.607, 12.252], [-10.722, -1.109, 13.088], [-2.105, -2.123, 12.541], [-6.394, -1.132, 13.593], [-3.849, -3.766, 14.534], [-8.507, 3.307, 14.439], [-8.519, -2.231, 14.359], [-6.601, -7.457, 14.646], [-8.476, -4.956, 14.563], [-4.131, -1.321, 14.43], [-6.911, 0.777, 15.219], [-11.047, -3.448, 16.207], [-6.085, -3.214, 16.338], [-3.255, -4.757, 16.725], [-9.256, -0.876, 16.797], [-4.458, -0.494, 16.621], [-5.188, -6.19, 17.03], [-1.971, -2.307, 16.541], [-8.704, -6.056, 17.461], [-3.538, -6.388, 18.71], [-9.539, -1.924, 18.835], [-8.464, 0.45, 18.578], [-4.221, -2.107, 18.51], [-7.143, 2.369, 18.191], [-5.054, -4.325, 18.636], [-3.265, 0.1, 18.67], [-10.518, -4.064, 18.972], [-6.476, -6.279, 18.947], [-6.068, -0.256, 19.344], [-4.838, -8.846, 19.124], [-7.822, -3.884, 20.018], [-2.578, -4.04, 19.809], [-8.828, 1.574, 20.772], [-8.012, -6.906, 20.665], [-10.921, -2.561, 20.862], [-5.414, -2.859, 20.611], [-3.263, -1.046, 21.387], [-10.724, -5.491, 21.26], [-5.278, -5.833, 21.332], [-8.549, -1.08, 21.596], [-1.511, -3.256, 22.87], [-4.942, 0.842, 22.661], [-3.627, -7.536, 22.867], [-6.843, -3.5, 22.601], [-0.501, -1.084, 22.648], [-8.067, -5.552, 22.693], [-2.554, -5.427, 22.895], [-5.851, -1.336, 22.506], [-7.425, 1.082, 23.979], [-6.406, -7.599, 24.019], [-9.623, -3.445, 24.066], [-4.287, -3.464, 23.803], [-9.703, -0.62, 24.831], [-4.585, -0.643, 24.56], [-12.014, -4.723, 24.854], [-6.776, -4.826, 24.649], [-1.598, -2.163, 25.666], [-9.038, -6.398, 25.698], [-3.609, -6.22, 25.934], [-6.845, -1.992, 25.471], [-8.364, 0.125, 26.741], [-3.214, -0.041, 26.566], [-10.638, -4.035, 26.942], [-5.377, -4.214, 26.533], [-7.342, 2.331, 26.759], [-6.39, -6.314, 26.59], [-9.442, -1.919, 26.965], [-4.238, -2.089, 26.546], [-5.784, -0.103, 28.466], [-4.954, -8.673, 28.409], [-7.713, -4.176, 28.261], [-2.585, -3.918, 28.693]]}}], "notes_on_the_results": {"notes": ["in cell 1 the two interfaces together are rich in the semiconductor's anions, as the search could choose among a face's endings and add atoms; a real contact with fewer to draw on could have another barrier", "at electron barriers under 0.10 eV the Fermi level is inside r²SCAN's own conduction band, whose electrons may hold the barrier up", "in its cell the two crystals have mixed, so the interface isn't abrupt: the barrier there is that of the mixed layer found, and not of the contact's own crystal and face, and the interface energy includes the heat of that reaction, as far as this thin cell and short search let it go", "the search could add or remove atoms at the chemical potentials given, as if from a reservoir, and the interface energy includes what that gained; had the two crystals been their only source, with pure elements left over or the alloy's proportions shifted, the same cells would give −1.81 J/m², or less if those elements reacted in turn", "along (001) this ordered alloy is a stack of pure planes, and the search tried only three of each face's four endings, so which parent compound's layer meets the contact, and a surplus of up to a plane, may come from that limit or from only a slight preference"]}, "run_times": ["structure search with the learned potential PET-MAD (183 atoms): 1,140 s on 16 vCPUs (AMD EPYC).", "r²SCAN relaxation in our DFT code (183 atoms): 321 s on 60 vCPUs (AMD EPYC).", "r²SCAN single point in our DFT code (183 atoms): 1,382 s on 60 vCPUs (AMD EPYC)."]}